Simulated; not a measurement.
{"formula": "La3MnGaSe7", "space_group": "P6_3", "property": "effective masses", "method": {"name": "r²SCAN+rVV10 without spin–orbit coupling or phonons, as the bare bands' conductivity masses, averaged over each edge's carriers at 300 K", "program": "The DFT code and BoltzTraP2 26.3.1", "known_error": "We have no test on magnets or on bands as narrow as its electrons', whose masses depend strongly on the functional, and whose real carriers often hop as small polarons."}, "notes": ["A carrier's mass is the harmonic mean over directions.", "The distance to the next band is the least at one k-point, among the states within 0.1 eV of the edge.", "Spin–orbit coupling splits a degenerate valence top, and can make the holes' density-of-states mass lighter.", "The moments are held in their order, which a real crystal may have lost at 300 K. Another order, even of nearly the same energy, can halve or double a heavy mass.", "The remaining notes are on the crystal's structure and ground state.", "Without a U, the gap in r²SCAN+rVV10 of a compound with moments on an open d shell can be several times too narrow.", "r²SCAN+rVV10 can choose the wrong magnetic order, or give one to a crystal that really has none."], "caution": "Some of these results are doubtful; see the notes after them.", "structure": {"cell": {"a": 10.582, "c": 6.333}, "sites": [["La", "6c", 0.1472, 0.3749, 0], ["Mn", "2a", 0, 0, 0.2834], ["Ga", "2b", "1/3", "2/3", 0.4138], ["Se", "2b", "1/3", "2/3", 0.7867], ["Se", "6c", 0.0923, 0.5734, 0.2699], ["Se", "6c", 0.0955, 0.2395, 0.5421]], "relaxed_in": "r²SCAN+rVV10", "starting_structure": "a measured one from the Crystallography Open Database"}, "values": {"electron_mass_mₑ": 4.2, "electron_masses_by_direction_mₑ": {"in the ab plane": 10, "along c": 1.9}, "electron_density_of_states_mass_mₑ": 6.5, "effective_density_of_conduction_states_at_300_K_per_cm3": 4.2e+20, "conduction_bottom_at": "L", "distance_to_the_next_conduction_band_of_its_spin_eV": 0.0, "hole_mass_mₑ": 2.2, "hole_masses_by_direction_mₑ": {"in the ab plane": 2.0, "along c": 2.8}, "hole_density_of_states_mass_mₑ": 4.2, "effective_density_of_valence_states_at_300_K_per_cm3": 2.2e+20, "valence_top_at": "A", "distance_to_the_next_valence_band_of_its_spin_eV": 0.0}, "ground_state": {"method": "r²SCAN+rVV10", "program": "dft", "energy_above_hull_meV_per_atom": 0, "magnetic_order": "antiferromagnetic"}, "notes_on_the_results": {"notes": ["Two bands of one spin meet at the valence top.", "HSE06 puts the valence top at Γ, so the holes' masses may differ from these."]}, "run_times": {"this_property": ["r²SCAN+rVV10 single point with band energies, 7 runs (24 atoms, 96 k-points, spin-polarised): from 89 s (bands at 22 k-points) to 8.5 min (bands at 320 k-points) on 16 vCPUs (AMD EPYC), summing to 34 min.", "BoltzTraP2, band interpolation and Boltzmann transport (24 atoms, 20 bands, 516 irreducible k-points): 26 s on 4 vCPUs (AMD EPYC).", "Together these used 9.0 vCPU-hours."]}}